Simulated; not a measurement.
{"material": "ScCo on Si(110)", "family": "metallic compounds on silicon and germanium", "design": {"semiconductor": "Si", "face": "(110)", "contact": "ScCo"}, "name": "ScCo on Si(110)", "semiconductor": "Si", "semiconductor_face": "(110)", "contact": "ScCo", "contact_structure": "relaxed from COD 1523971", "contact_space_group": "Pm-3m", "spin": "none, so any magnetic order is left out", "terminating_element": null, "segregated_element": null, "method": "Periodic cells of alternating semiconductor and contact, each with two interfaces and its own orientation of the contact, which takes the strain. The learned potential PET-MAD chose each cell's endings and arrangement. Our DFT code then relaxed all but the semiconductor's middle in r²SCAN (PAW, 480 eV). A barrier joins r²SCAN's Fermi level to the bulk's HSE06 band edges through the electrostatic potential in that middle, with spin–orbit coupling in the valence edge. It and the interface energy are means of the cell's two interfaces. The interface energy is against the bulk semiconductor and the strained contact, whose strain energy is the learned potential's, at the chemical potentials given, which are in the middle of any range that is left free, and against the pure element for any added atoms. That with no reservoir has each cell at the potentials that favour it least, of those that the two crystals allow. A relaxation has settled once its forces are under 0.12 eV/Å and the next step promises under 0.03 eV, or once they are under 0.35 eV/Å and two steps have gained under 0.03 eV.", "check_against_measurements": {"summary": "This method failed its comparison with measurements on such contacts. Against published barriers of 12 compound contacts on Si and Ge, half of them sputtered nitrides and most with one reading, it was 0.30 eV off (root mean square). The difference between two contacts was 0.36 eV off, which is worse than the 0.26 eV of predicting none, and had the right sign in only 7 of 18 pairs that differ by 0.2 eV or more. Three of the nitrides, including the worst miss, had an amorphous layer at the interface, which the calculation lacks, but it fails without them too. SiGe and interface energies are unchecked. So these values are this method's, and aren't known to be a real contact's.", "properties": {}}, "notes": ["every interface is clean and at 0 K; the search lets the outer 3 to 4 Å of each crystal mix, which for a reactive metal can take up most or all of the contact, as that may be only 11 Å thick", "the search is short and can miss the lowest arrangement, and the barriers have no image lowering or band bending", "the k-mesh is shifted to leave out the zone's centre, so states at a band's very edge aren't sampled; a negative barrier means that the Fermi level lies in the band, and its size is rough", "VASP supplied the band edges' small steps from the k-mesh to the true extrema, and the spin–orbit shift"], "caution": "Some of these results are doubtful; see the notes after them.", "electron_barrier_eV": 0.32, "hole_barrier_eV": 0.8, "hse06_band_gap_eV": 1.12, "interface_energy_J_per_m2": -0.24, "interface_energy_with_no_reservoir_J_per_m2": -0.11, "values_are": "means over the cells", "cells_without_a_result": 0, "barrier_standard_error_eV": 0.1, "barrier_standard_error_is": "from the 0.14 eV by which such a contact's cells usually scatter", "chemical_potentials_against_the_elements_eV": {"Si": 0.0, "Sc": -0.32, "Co": -0.32}, "cells": [{"contact_face": "(110)", "contact_strains_percent": [0.1, 0.1], "area_angstrom2": 41.8, "formula": "Co19Sc22Si49", "electron_barrier_eV": 0.33, "hole_barrier_eV": 0.79, "interface_energy_J_per_m2": -0.31, "rough_electron_barriers_at_the_semiconductors_upper_and_lower_faces_from_the_field_in_its_middle_eV": [0.39, 0.28], "depth_of_the_deepest_atom_whose_bonding_differs_from_the_bulks_angstrom": 4.0, "k_mesh": [6, 4, 1], "largest_force_eV_per_angstrom": 0.113, "relaxation_settled": true, "thickest_mixed_layer_angstrom": 2.7, "contact_atoms": 41, "contact_atoms_over_3.6_angstrom_from_the_semiconductors": 18, "structure_from_the_learned_potential": {"lattice_angstrom": [[0.0, 5.44, 0.0], [-7.693, 0.0, 0.0], [-1.947, 1.168, 37.58]], "species": ["Sc", "Sc", "Co", "Sc", "Co", "Co", "Si", "Si", "Co", "Sc", "Co", "Sc", "Si", "Si", "Sc", "Si", "Si", "Si", "Si", "Si", "Si", "Si", "Si", "Si", "Si", "Si", "Si", "Si", "Si", "Si", "Si", "Si", "Si", "Si", "Si", "Si", "Si", "Si", "Si", "Si", "Si", "Si", "Si", "Si", "Si", "Si", "Si", "Si", "Si", "Si", "Si", "Si", "Si", "Si", "Si", "Sc", "Sc", "Si", "Si", "Sc", "Si", "Co", "Co", "Sc", "Si", "Si", "Co", "Sc", "Co", "Sc", "Sc", "Co", "Co", "Co", "Co", "Sc", "Sc", "Sc", "Co", "Co", "Co", "Sc", "Sc", "Sc", "Co", "Co", "Co", "Sc", "Sc", "Sc"], "cartesian_positions_angstrom": [[-3.846, 0.195, -12.928], [-1.484, 2.23, -12.923], [-3.905, 3.022, -13.222], [-6.42, 4.005, -12.965], [-1.437, 4.748, -13.088], [-6.39, 1.457, -12.821], [-4.674, 2.229, -11.325], [-8.004, 0.316, -11.487], [-1.69, 1.486, -9.944], [-2.372, 4.074, -10.409], [-5.859, 0.328, -10.679], [-7.226, 2.763, -10.102], [-1.814, 2.502, -7.94], [-4.93, 4.057, -9.757], [-4.194, 1.168, -8.86], [-7.589, 0.26, -9.183], [-0.102, 4.091, -7.531], [-3.7, 4.029, -7.655], [-5.801, 2.909, -7.589], [-5.772, 1.349, -5.794], [-1.924, 1.411, -5.81], [-3.81, 0.017, -5.776], [-0.039, 0.046, -5.693], [-3.846, 4.08, -3.846], [0.0, 4.08, -3.846], [-1.923, 2.72, -3.846], [-5.77, 2.72, -3.846], [-1.923, 1.36, -1.923], [-5.77, 1.36, -1.923], [0.0, 0.0, -1.923], [-3.846, 0.0, -1.923], [0.0, 4.08, 0.0], [-3.846, 4.08, 0.0], [-5.77, 2.72, 0.0], [-1.923, 2.72, 0.0], [-5.77, 1.36, 1.923], [-1.923, 1.36, 1.923], [-3.846, 0.0, 1.923], [0.0, 0.0, 1.923], [-3.846, 4.08, 3.846], [0.0, 4.08, 3.846], [-1.923, 2.72, 3.846], [-5.77, 2.72, 3.846], [-1.932, 1.352, 5.773], [-5.766, 1.361, 5.768], [0.001, 0.005, 5.768], [-3.854, -0.005, 5.774], [-1.959, 2.731, 7.688], [-7.693, 4.028, 7.654], [-3.853, 4.102, 7.719], [-5.752, 2.691, 7.715], [-2.0, 1.429, 9.644], [-7.693, 5.382, 9.547], [-3.805, 5.393, 9.707], [-5.692, 1.376, 9.699], [0.016, 1.557, 11.547], [-5.262, 3.9, 11.442], [-0.325, 4.315, 11.758], [-2.335, 2.851, 11.704], [-2.734, 0.011, 12.536], [-5.23, 1.202, 12.627], [-3.839, 2.779, 13.339], [-7.027, 0.146, 13.555], [-6.883, 3.082, 13.914], [-4.769, 4.781, 14.168], [-1.728, 1.954, 14.076], [-3.192, 0.743, 15.392], [-3.24, 3.388, 15.893], [-5.942, 4.178, 16.011], [-0.731, -0.294, 15.769], [-5.728, 1.387, 15.919], [-0.637, 2.373, 15.981], [-1.979, 4.188, 18.059], [-7.133, 0.571, 18.03], [-4.559, 2.406, 18.039], [-2.012, 1.441, 18.028], [-7.159, 3.298, 18.121], [-4.552, -0.35, 18.116], [-0.74, 2.366, 20.251], [-5.846, 4.202, 20.207], [-3.254, 0.582, 20.215], [-0.726, -0.307, 20.274], [-5.845, 1.496, 20.221], [-3.244, 3.261, 20.227], [-7.108, 0.575, 22.451], [-4.57, 2.365, 22.434], [-2.005, 4.226, 22.473], [-7.131, 3.265, 22.392], [-4.561, -0.343, 22.29], [-2.016, 1.53, 22.469]]}, "structure_relaxed_in_r2scan": {"lattice_angstrom": [[0.0, 5.44, 0.0], [-7.693, 0.0, 0.0], [-1.941, 1.184, 37.614]], "species": ["Sc", "Sc", "Co", "Sc", "Co", "Co", "Si", "Si", "Co", "Sc", "Co", "Sc", "Si", "Si", "Sc", "Si", "Si", "Si", "Si", "Si", "Si", "Si", "Si", "Si", "Si", "Si", "Si", "Si", "Si", "Si", "Si", "Si", "Si", "Si", "Si", "Si", "Si", "Si", "Si", "Si", "Si", "Si", "Si", "Si", "Si", "Si", "Si", "Si", "Si", "Si", "Si", "Si", "Si", "Si", "Si", "Sc", "Sc", "Si", "Si", "Sc", "Si", "Co", "Co", "Sc", "Si", "Si", "Co", "Sc", "Co", "Sc", "Sc", "Co", "Co", "Co", "Co", "Sc", "Sc", "Sc", "Co", "Co", "Co", "Sc", "Sc", "Sc", "Co", "Co", "Co", "Sc", "Sc", "Sc"], "cartesian_positions_angstrom": [[-3.866, 0.161, -12.958], [-1.497, 2.214, -12.928], [-3.923, 3.005, -13.258], [-6.444, 3.988, -13.002], [-1.439, 4.764, -13.12], [-6.476, 1.412, -12.917], [-4.775, 2.194, -11.419], [-8.02, 0.283, -11.481], [-1.65, 1.425, -9.918], [-2.37, 4.094, -10.403], [-5.853, 0.294, -10.73], [-7.258, 2.758, -10.149], [-1.829, 2.496, -7.968], [-4.932, 4.003, -9.874], [-4.206, 1.188, -8.942], [-7.518, 0.245, -9.192], [-0.087, 4.087, -7.531], [-3.704, 4.053, -7.698], [-5.806, 2.88, -7.584], [-5.757, 1.348, -5.778], [-1.926, 1.429, -5.818], [-3.799, 0.006, -5.777], [-0.039, 0.056, -5.695], [-3.846, 4.08, -3.846], [0.0, 4.08, -3.846], [-1.923, 2.72, -3.846], [-5.77, 2.72, -3.846], [-1.923, 1.36, -1.923], [-5.77, 1.36, -1.923], [0.0, 0.0, -1.923], [-3.846, 0.0, -1.923], [0.0, 4.08, 0.0], [-3.846, 4.08, 0.0], [-5.77, 2.72, 0.0], [-1.923, 2.72, 0.0], [-5.77, 1.36, 1.923], [-1.923, 1.36, 1.923], [-3.846, 0.0, 1.923], [0.0, 0.0, 1.923], [-3.846, 4.08, 3.846], [0.0, 4.08, 3.846], [-1.923, 2.72, 3.846], [-5.77, 2.72, 3.846], [-1.936, 1.363, 5.783], [-5.769, 1.365, 5.758], [-0.006, 0.01, 5.769], [-3.854, -0.004, 5.778], [-1.962, 2.737, 7.708], [-7.697, 4.047, 7.664], [-3.86, 4.116, 7.735], [-5.761, 2.7, 7.688], [-1.994, 1.435, 9.681], [-7.67, 5.391, 9.572], [-3.833, 5.429, 9.71], [-5.696, 1.456, 9.674], [0.054, 1.559, 11.585], [-5.249, 3.887, 11.48], [-0.293, 4.309, 11.795], [-2.32, 2.855, 11.709], [-2.715, 0.025, 12.56], [-5.187, 1.229, 12.768], [-3.801, 2.831, 13.344], [-7.014, 0.156, 13.587], [-6.848, 3.083, 13.961], [-4.752, 4.768, 14.209], [-1.674, 1.997, 14.04], [-3.134, 0.787, 15.304], [-3.241, 3.347, 15.901], [-5.955, 4.128, 16.031], [-0.74, -0.319, 15.766], [-5.706, 1.354, 15.914], [-0.635, 2.34, 15.976], [-1.983, 4.149, 18.063], [-7.139, 0.544, 18.025], [-4.573, 2.393, 18.052], [-2.024, 1.412, 18.007], [-7.162, 3.261, 18.096], [-4.558, -0.37, 18.08], [-0.742, 2.35, 20.233], [-5.853, 4.186, 20.205], [-3.272, 0.565, 20.205], [-0.735, -0.336, 20.258], [-5.86, 1.47, 20.221], [-3.266, 3.252, 20.225], [-7.125, 0.559, 22.425], [-4.583, 2.364, 22.428], [-2.01, 4.208, 22.467], [-7.144, 3.26, 22.393], [-4.564, -0.348, 22.306], [-2.024, 1.516, 22.452]]}}, {"contact_face": "(100)", "contact_strains_percent": [6.1, 0.1], "area_angstrom2": 62.8, "formula": "Co30Sc28Si77", "electron_barrier_eV": 0.31, "hole_barrier_eV": 0.81, "interface_energy_J_per_m2": -0.17, "rough_electron_barriers_at_the_semiconductors_upper_and_lower_faces_from_the_field_in_its_middle_eV": [0.13, 0.49], "depth_of_the_deepest_atom_whose_bonding_differs_from_the_bulks_angstrom": 4.2, "k_mesh": [4, 4, 1], "largest_force_eV_per_angstrom": 0.067, "relaxation_settled": true, "thickest_mixed_layer_angstrom": 3.7, "contact_atoms": 58, "contact_atoms_over_3.6_angstrom_from_the_semiconductors": 26, "structure_from_the_learned_potential": {"lattice_angstrom": [[3.846, 5.44, 0.0], [-7.693, 5.44, 0.0], [-1.525, 3.127, 36.799]], "species": ["Co", "Co", "Co", "Co", "Co", "Co", "Sc", "Sc", "Sc", "Sc", "Sc", "Sc", "Si", "Co", "Si", "Si", "Si", "Co", "Si", "Co", "Co", "Co", "Si", "Co", "Sc", "Si", "Si", "Si", "Si", "Sc", "Si", "Si", "Si", "Si", "Si", "Si", "Si", "Si", "Si", "Si", "Si", "Si", "Si", "Si", "Si", "Si", "Si", "Si", "Si", "Si", "Si", "Si", "Si", "Si", "Si", "Si", "Si", "Si", "Si", "Si", "Si", "Si", "Si", "Si", "Si", "Si", "Si", "Si", "Si", "Si", "Si", "Si", "Si", "Si", "Si", "Si", "Si", "Si", "Si", "Si", "Si", "Si", "Si", "Si", "Si", "Si", "Sc", "Sc", "Si", "Si", "Si", "Si", "Si", "Co", "Co", "Co", "Si", "Co", "Co", "Co", "Si", "Si", "Si", "Si", "Si", "Sc", "Sc", "Sc", "Sc", "Sc", "Sc", "Co", "Co", "Co", "Co", "Co", "Co", "Sc", "Sc", "Sc", "Sc", "Sc", "Sc", "Co", "Co", "Co", "Co", "Co", "Co", "Sc", "Sc", "Sc", "Sc", "Sc", "Sc"], "cartesian_positions_angstrom": [[0.78, 5.287, -15.727], [-4.047, 8.693, -15.692], [-1.09, 2.511, -15.66], [-6.08, 6.03, -15.597], [-3.581, 4.29, -15.427], [-1.716, 6.963, -15.207], [0.622, 7.42, -14.075], [2.032, 3.983, -13.983], [-1.166, 4.485, -14.008], [-4.148, 6.533, -13.903], [-2.076, 9.336, -13.902], [0.021, 1.309, -13.688], [-1.723, 6.792, -12.666], [-3.12, 4.591, -12.14], [-3.93, 10.087, -11.976], [1.366, 5.857, -11.931], [-1.809, 2.748, -11.883], [-4.925, 8.086, -11.696], [0.605, 3.182, -11.709], [-5.588, 5.596, -11.486], [-2.465, 8.571, -11.197], [-0.12, 7.586, -11.222], [-3.518, 6.499, -10.994], [-0.362, 1.164, -10.81], [-0.983, 4.957, -10.41], [-4.366, 4.131, -10.23], [-6.023, 7.168, -9.906], [-6.866, 4.913, -9.697], [-2.357, 1.608, -9.697], [2.06, 4.391, -9.718], [-1.751, 7.25, -9.54], [-3.875, 4.124, -7.802], [0.005, 4.152, -7.809], [-5.785, 8.108, -7.686], [-1.952, 2.791, -7.699], [-3.754, 9.478, -7.592], [-1.852, 8.158, -7.443], [-1.888, 6.715, -5.669], [-5.761, 6.784, -5.761], [-1.944, 1.39, -5.794], [-3.843, 5.44, -5.82], [-0.025, 0.04, -5.756], [0.034, 5.394, -5.796], [-3.846, 4.08, -3.846], [-3.846, 9.519, -3.846], [0.0, 4.08, -3.846], [-1.923, 8.159, -3.846], [1.923, 2.72, -3.846], [-1.923, 2.72, -3.846], [-1.923, 6.8, -1.923], [-5.77, 6.8, -1.923], [-1.923, 1.36, -1.923], [-3.846, 5.44, -1.923], [0.0, 0.0, -1.923], [0.0, 5.44, -1.923], [-3.846, 4.08, 0.0], [-3.846, 9.519, 0.0], [0.0, 4.08, 0.0], [-1.923, 8.159, 0.0], [1.923, 2.72, 0.0], [-1.923, 2.72, 0.0], [-1.923, 6.8, 1.923], [-5.77, 6.8, 1.923], [-1.923, 1.36, 1.923], [-3.846, 5.44, 1.923], [0.0, 0.0, 1.923], [0.0, 5.44, 1.923], [-3.846, 4.08, 3.846], [-3.846, 9.519, 3.846], [0.0, 4.08, 3.846], [-1.923, 8.159, 3.846], [1.923, 2.72, 3.846], [-1.923, 2.72, 3.846], [-1.956, 6.826, 5.826], [-5.726, 6.676, 5.716], [-1.824, 1.568, 5.882], [-3.797, 5.341, 5.83], [-0.041, 0.065, 5.629], [-0.01, 5.476, 5.93], [-4.189, 9.528, 7.412], [-0.59, 3.404, 7.161], [-3.888, 3.862, 7.714], [1.636, 2.714, 7.487], [-2.168, 8.201, 7.79], [2.366, 5.573, 8.843], [0.654, 7.355, 9.109], [-5.951, 5.551, 8.554], [-1.672, 5.543, 8.918], [-0.881, 2.596, 9.382], [-5.776, 8.073, 9.917], [-3.969, 4.592, 10.112], [-2.147, 7.936, 10.321], [3.815, 5.795, 10.664], [-0.277, 6.661, 11.025], [-4.047, 6.741, 10.756], [-2.379, 3.3, 10.954], [-0.444, 4.52, 11.564], [0.095, 2.451, 11.382], [-2.064, 10.018, 11.298], [1.699, 4.715, 10.852], [-4.141, 8.983, 11.529], [1.844, 6.707, 12.005], [-2.416, 5.647, 11.884], [-5.733, 6.847, 12.137], [-0.497, 8.524, 12.257], [3.88, 5.876, 13.599], [-0.324, 6.169, 13.861], [-1.877, 3.365, 13.786], [1.535, 3.685, 13.617], [-4.628, 5.15, 13.862], [-2.984, 7.977, 13.709], [-0.608, 8.35, 15.128], [-2.486, 5.594, 15.273], [1.876, 6.407, 15.136], [-3.06, 9.948, 15.437], [-0.065, 3.907, 15.468], [-5.175, 7.286, 15.195], [0.287, 1.501, 16.644], [-4.784, 5.122, 16.815], [-2.254, 3.327, 16.831], [2.274, 4.186, 16.675], [-2.842, 7.78, 16.757], [-0.262, 6.066, 16.883], [0.016, 3.746, 18.28], [-5.135, 7.386, 18.231], [-2.53, 5.573, 18.305], [1.963, 6.477, 18.284], [-3.206, 10.104, 18.252], [-0.62, 8.312, 18.309], [0.378, 1.477, 19.752], [-4.824, 5.172, 19.755], [-2.209, 3.304, 19.921], [2.262, 4.18, 19.757], [-2.915, 7.874, 19.757], [-0.305, 6.015, 19.923]]}, "structure_relaxed_in_r2scan": {"lattice_angstrom": [[3.846, 5.44, 0.0], [-7.693, 5.44, 0.0], [-1.458, 3.144, 36.832]], "species": ["Co", "Co", "Co", "Co", "Co", "Co", "Sc", "Sc", "Sc", "Sc", "Sc", "Sc", "Si", "Co", "Si", "Si", "Si", "Co", "Si", "Co", "Co", "Co", "Si", "Co", "Sc", "Si", "Si", "Si", "Si", "Sc", "Si", "Si", "Si", "Si", "Si", "Si", "Si", "Si", "Si", "Si", "Si", "Si", "Si", "Si", "Si", "Si", "Si", "Si", "Si", "Si", "Si", "Si", "Si", "Si", "Si", "Si", "Si", "Si", "Si", "Si", "Si", "Si", "Si", "Si", "Si", "Si", "Si", "Si", "Si", "Si", "Si", "Si", "Si", "Si", "Si", "Si", "Si", "Si", "Si", "Si", "Si", "Si", "Si", "Si", "Si", "Si", "Sc", "Sc", "Si", "Si", "Si", "Si", "Si", "Co", "Co", "Co", "Si", "Co", "Co", "Co", "Si", "Si", "Si", "Si", "Si", "Sc", "Sc", "Sc", "Sc", "Sc", "Sc", "Co", "Co", "Co", "Co", "Co", "Co", "Sc", "Sc", "Sc", "Sc", "Sc", "Sc", "Co", "Co", "Co", "Co", "Co", "Co", "Sc", "Sc", "Sc", "Sc", "Sc", "Sc"], "cartesian_positions_angstrom": [[0.755, 5.271, -15.697], [-4.068, 8.673, -15.66], [-1.118, 2.516, -15.636], [-6.073, 6.008, -15.59], [-3.594, 4.281, -15.422], [-1.736, 6.958, -15.209], [0.621, 7.416, -14.042], [2.035, 4.026, -13.928], [-1.183, 4.494, -13.971], [-4.159, 6.497, -13.88], [-2.103, 9.344, -13.845], [0.052, 1.34, -13.654], [-1.732, 6.828, -12.639], [-3.118, 4.603, -12.096], [-3.935, 10.134, -11.944], [1.382, 5.869, -11.918], [-1.812, 2.753, -11.826], [-4.928, 8.095, -11.762], [0.597, 3.193, -11.708], [-5.56, 5.622, -11.438], [-2.489, 8.592, -11.172], [-0.151, 7.624, -11.212], [-3.522, 6.529, -10.992], [-0.365, 1.207, -10.802], [-0.942, 4.993, -10.4], [-4.379, 4.139, -10.211], [-6.03, 7.21, -9.926], [-6.873, 4.978, -9.677], [-2.407, 1.547, -9.682], [2.075, 4.395, -9.708], [-1.751, 7.258, -9.536], [-3.856, 4.114, -7.791], [-0.0, 4.126, -7.817], [-5.784, 8.103, -7.678], [-1.946, 2.752, -7.695], [-3.745, 9.476, -7.586], [-1.845, 8.154, -7.435], [-1.895, 6.707, -5.665], [-5.761, 6.778, -5.752], [-1.954, 1.376, -5.782], [-3.846, 5.433, -5.817], [-0.027, 0.038, -5.752], [0.023, 5.378, -5.804], [-3.846, 4.08, -3.846], [-3.846, 9.519, -3.846], [0.0, 4.08, -3.846], [-1.923, 8.159, -3.846], [1.923, 2.72, -3.846], [-1.923, 2.72, -3.846], [-1.923, 6.8, -1.923], [-5.77, 6.8, -1.923], [-1.923, 1.36, -1.923], [-3.846, 5.44, -1.923], [0.0, 0.0, -1.923], [0.0, 5.44, -1.923], [-3.846, 4.08, 0.0], [-3.846, 9.519, 0.0], [0.0, 4.08, 0.0], [-1.923, 8.159, 0.0], [1.923, 2.72, 0.0], [-1.923, 2.72, 0.0], [-1.923, 6.8, 1.923], [-5.77, 6.8, 1.923], [-1.923, 1.36, 1.923], [-3.846, 5.44, 1.923], [0.0, 0.0, 1.923], [0.0, 5.44, 1.923], [-3.846, 4.08, 3.846], [-3.846, 9.519, 3.846], [0.0, 4.08, 3.846], [-1.923, 8.159, 3.846], [1.923, 2.72, 3.846], [-1.923, 2.72, 3.846], [-1.968, 6.842, 5.827], [-5.745, 6.678, 5.705], [-1.839, 1.552, 5.868], [-3.816, 5.349, 5.837], [-0.053, 0.058, 5.63], [-0.029, 5.482, 5.935], [-4.166, 9.472, 7.385], [-0.64, 3.364, 7.142], [-3.842, 3.809, 7.674], [1.619, 2.721, 7.487], [-2.122, 8.158, 7.808], [2.242, 5.432, 8.799], [0.545, 7.182, 9.109], [-5.921, 5.522, 8.544], [-1.638, 5.472, 8.953], [-1.005, 2.497, 9.336], [-5.819, 8.066, 9.912], [-3.97, 4.571, 10.092], [-2.205, 7.827, 10.334], [3.733, 5.692, 10.589], [-0.342, 6.651, 11.095], [-4.125, 6.692, 10.785], [-2.411, 3.301, 10.932], [-0.464, 4.476, 11.628], [0.019, 2.391, 11.283], [-2.108, 9.93, 11.209], [1.678, 4.667, 10.88], [-4.176, 8.917, 11.577], [1.82, 6.732, 11.936], [-2.437, 5.627, 11.92], [-5.951, 6.641, 11.966], [-0.496, 8.543, 12.289], [3.718, 5.646, 13.515], [-0.197, 6.103, 13.866], [-1.882, 3.364, 13.789], [1.516, 3.35, 13.609], [-4.66, 5.269, 13.833], [-2.894, 7.993, 13.727], [-0.519, 8.362, 15.173], [-2.441, 5.622, 15.287], [1.924, 6.512, 15.31], [-2.984, 9.985, 15.456], [-0.0, 3.908, 15.481], [-4.965, 7.353, 15.409], [0.392, 1.506, 16.668], [-4.695, 5.123, 16.844], [-2.178, 3.325, 16.882], [2.352, 4.238, 16.7], [-2.769, 7.821, 16.813], [-0.226, 6.07, 16.916], [0.08, 3.762, 18.318], [-5.07, 7.408, 18.291], [-2.474, 5.585, 18.349], [2.017, 6.496, 18.314], [-3.142, 10.132, 18.293], [-0.554, 8.315, 18.347], [0.428, 1.501, 19.807], [-4.773, 5.18, 19.804], [-2.161, 3.31, 19.974], [2.321, 4.203, 19.8], [-2.864, 7.893, 19.813], [-0.251, 6.023, 19.967]]}}], "notes_on_the_results": {"notes": ["in all of its cells the two crystals have mixed, so the interface isn't abrupt: the barrier there is that of the mixed layer found, and not of the contact's own crystal and face, and the interface energy includes the heat of that reaction, as far as this thin cell and short search let it go", "the search could add or remove atoms at the chemical potentials given, as if from a reservoir, and the interface energy includes what that gained; had the two crystals been their only source, with pure elements left over, the same cells would give −0.11 J/m², or less if those elements reacted in turn"]}, "run_times": ["structure search with the learned potential PET-MAD, 4 runs (90 to 188 atoms): 384 to 967 s each on 16 vCPUs (AMD EPYC, Intel Xeon).", "r²SCAN relaxation in our DFT code, 2 runs (90 to 135 atoms): 70 to 142 s each on 16 vCPUs (AMD EPYC, Intel Xeon).", "r²SCAN single point in our DFT code (90 atoms): 370 s on 16 vCPUs (AMD EPYC).", "r²SCAN single point in our DFT code (135 atoms): 134 s on 16 vCPUs (AMD EPYC)."]}